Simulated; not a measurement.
{"formula": "BaLaPd2Sb2", "space_group": "P-3m1", "property": "plasma frequency and Fermi velocity", "method": {"name": "r²SCAN+rVV10", "program": "The DFT code and BoltzTraP2 26.3.1", "known_error": "In our tests on 28 metals, its plasma frequencies missed the measured ones by 13% in the median and were mostly too high, most of all in the magnets Fe and FeSn, at 1.7 and 2.6 times the measured."}, "notes": ["BoltzTraP2 interpolated the bands from 396 irreducible k-points. The sums over the Fermi surface are at 300 K, without spin–orbit coupling. The plasma frequency is Drude's, unscreened. All electrons are taken to have one mean free path λ, which isn't calculated. Correlations that make electrons heavier are left out."], "values": {"plasma_frequency_eV": 3.24, "rms_fermi_velocity_1e5_m_per_s": 6.34, "resistivity_times_mean_free_path_1e-16_ohm_m2": 30.8, "lowest_plasma_frequency_eV": 0.49, "highest_plasma_frequency_eV": 3.95, "resistivity_times_mean_free_path_along_best_axis_1e-16_ohm_m2": 20.7, "resistivity_times_mean_free_path_along_worst_axis_1e-16_ohm_m2": null}, "structure": {"cell": {"a": 4.591, "c": 9.035}, "sites": [["Ba", "1a", 0, 0, 0], ["La", "1b", 0, 0, 0.5], ["Pd", "2d", "1/3", "2/3", 0.2753], ["Sb", "2d", "1/3", "2/3", 0.733]], "relaxed_in": "r²SCAN+rVV10", "starting_structure": "a calculated one from the Open Quantum Materials Database"}, "ground_state": {"method": "r²SCAN+rVV10", "program": "dft", "energy_above_hull_meV_per_atom": 0, "magnetic_order": "none"}, "notes_on_the_results": {"notes": ["The plasma frequency is 3.95 eV in the ab plane and 0.49 along c, with a root mean square of 3.24. On their own k-mesh, these sums have 0.28 states per eV and atom at the Fermi level.", "The resistivity times λ is 20.7 × 10⁻¹⁶ Ω m² in the ab plane and 1300 along c, with a harmonic mean of 30.8. A product of over 999 isn't given as a value, since it is only rough, and the k-mesh's noise can make it far too low."]}, "run_times": {"this_property": ["r²SCAN+rVV10 single point with band energies (6 atoms, 375 k-points, bands at 58 k-points): 16 s on 4 vCPUs (AMD EPYC).", "r²SCAN+rVV10 single point with band energies, 4 runs (6 atoms, 375 k-points): from 9 s (bands at 320 k-points) to 10 s (bands at 168 k-points) on 16 vCPUs (AMD EPYC), summing to 37 s.", "BoltzTraP2, band interpolation and Boltzmann transport, 3 runs (6 atoms, 4 bands): from 4 s (58 irreducible k-points) to 5 s (396 irreducible k-points) on 4 vCPUs (AMD EPYC), summing to 13 s.", "Together these used 12 vCPU-minutes."]}}